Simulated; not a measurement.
{"formula": "C10H22Cl4N2Pd", "space_group": "P2_1/c", "property": "Bader charges", "method": {"name": "r²SCAN+rVV10, with Bader's analysis of the density", "program": "our DFT code", "known_error": "In our tests on over 100 crystals, our DFT code's and VASP's mean charges of an element differed by 0.01 e in the median, and by about 0.3 e at most, in perchlorates, where our DFT code's match a calculation with all the electrons."}, "notes": ["Sites are numbered by element in the order of the structure's list, and are given only where an element's atoms differ by 0.05 e or more.", "A Bader charge is not an oxidation state: in a salt it's usually smaller, and in an alloy it also counts how the atoms share the space.", "Our own script averages the atoms' charges, and gives any maximum of the density on a bond between two like atoms of a non-metal or metalloid to those atoms.", "The remaining notes are on the crystal's structure and ground state.", "In a crystal of molecules, the gap in r²SCAN+rVV10 was typically 35 to 45% narrower than by G₀W₀ in our tests."], "structure": {"cell": {"a": 11.107, "b": 7.2, "c": 9.441, "beta": 91.68}, "sites": [["N", "4e", 0.1807, 0.0097, 0.5726], ["H", "4e", 0.099, 0.548, 0.0979], ["H", "4e", 0.1529, 0.5254, 0.8532], ["H", "4e", 0.1709, 0.1526, 0.5663], ["H", "4e", 0.2193, 0.7167, 0.9452], ["H", "4e", 0.2335, 0.022, 0.7871], ["H", "4e", 0.266, 0.6889, 0.1984], ["H", "4e", 0.3386, 0.1586, 0.3869], ["H", "4e", 0.3674, 0.5508, 0.7989], ["H", "4e", 0.3927, 0.185, 0.6575], ["H", "4e", 0.4457, 0.6915, 0.0238], ["H", "4e", 0.4525, -0.0105, 0.7471], ["Pd", "2a", 0, 0, 0], ["C", "4e", 0.2196, 0.5658, 0.934], ["C", "4e", 0.2679, 0.5376, 0.1902], ["C", "4e", 0.3434, 0.0074, 0.401], ["C", "4e", 0.393, 0.0326, 0.6589], ["C", "4e", 0.4378, 0.5391, 0.0169], ["Cl", "4e", 0.0155, 0.2227, 0.8247], ["Cl", "4e", 0.2024, 0.0439, 0.0622]], "relaxed_in": "r²SCAN+rVV10", "starting_structure": "a measured one from the Crystallography Open Database"}, "values": {"mean_charges_e": {"N": -1.11, "H": 0.12, "Pd": 0.66, "C": 0.12, "Cl": -0.57}, "charges_of_unlike_sites_e": {"H1": 0.47, "H2": 0.1, "H3": 0.48, "H4": 0.07, "H5": 0.1, "H6": 0.05, "H7": 0.02, "H8": 0.02, "H9": 0.01, "H10": -0.01, "H11": 0.01, "C1": 0.26, "C2": 0.27, "C3": 0.01, "C4": 0.01, "C5": 0.04}, "mean_basin_volumes_Å3": {"N": 10.3, "H": 5.8, "Pd": 19.8, "C": 7.9, "Cl": 28.9}}, "ground_state": {"method": "r²SCAN+rVV10", "program": "our DFT code", "energy_above_hull_meV_per_atom": 67, "magnetic_order": "none"}, "notes_on_the_results": {"notes": ["The basins leave out 4% of the cell, where the density is under 0.001 electrons per bohr³."]}, "run_times": {"this_property": ["Our DFT code, r²SCAN+rVV10 single point with Bader charges (78 atoms, 60 k-points): 61 s on 16 vCPUs (Intel Xeon)."]}}